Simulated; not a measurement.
{"formula": "MgIn2O4", "space_group": "Fd-3m", "property": "Bader charges", "method": {"name": "r²SCAN, with Bader's analysis of the density", "program": "our DFT code", "known_error": "In our tests on over 100 crystals, our DFT code's and VASP's mean charges of an element differed by 0.01 e in the median, and by about 0.3 e at most, in perchlorates, where our DFT code's match a calculation with all the electrons."}, "notes": ["A Bader charge is not an oxidation state: in a salt it's usually smaller, and in an alloy it also counts how the atoms share the space.", "Our own script averages the atoms' charges, and gives any maximum of the density on a bond between two like atoms of a non-metal or metalloid to those atoms.", "The remaining notes are on the crystal's structure and ground state.", "The gap in r²SCAN is typically 20 to 30% too narrow, by our tests."], "caution": "The crystal's structure or ground state is in some doubt; see the notes after the results.", "structure": {"origin_choice": 2, "cell": {"a": 8.944}, "sites": [["Mg", "8a", 0.125, 0.125, 0.125], ["In", "16d", 0.5, 0.5, 0.5], ["O", "32e", 0.2561, 0.2561, 0.2561]], "relaxed_in": "r²SCAN", "starting_structure": "a calculated one from the Alexandria database"}, "values": {"mean_charges_e": {"Mg": 1.76, "In": 1.92, "O": -1.4}, "mean_basin_volumes_Å3": {"Mg": 5.7, "In": 11.4, "O": 15.3}}, "ground_state": {"method": "r²SCAN", "program": "our DFT code", "energy_above_hull_meV_per_atom": 39, "magnetic_order": "none"}, "notes_on_the_results": {"notes": ["The remaining notes are on the crystal's structure and ground state.", "Another structure of this formula, one from the Materials Project in space group Imma, lies 6 meV per atom below the crystal."]}, "run_times": {"this_property": ["Our DFT code, r²SCAN single point with Bader charges (14 atoms, 6×6×6 k-mesh): 11 s on 4 vCPUs (AMD EPYC)."]}}